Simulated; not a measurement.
{"material": "amorphous Co₈₄Nb₁₆", "nominal_atomic_percent": {"Co": 84.0, "Nb": 16.0}, "how_its_cells_were_made": "The learned potential PET-OMat-S 1.0 cooled 4 melts of about 100 atoms (starting temperature 1800 to 2000 K) at 15 to 140 K/ps, with its pressure corrected to DFT's, to 45% of their starting temperature, and then to 300 K in a few ps. VASP, in r²SCAN at one k-point, with collinear spin from a ferromagnetic start, then relaxed each glass's atoms and volume at 0 K. So fast a quench leaves more disorder than a real glass has, and the composition may really crystallise or unmix.", "cell": "Number 3 of 4. One cell's values scatter about the glass's.", "atoms_in_the_cell": {"Co": 84, "Nb": 16}, "structure": {"method": "A learned potential's quench, relaxed in r²SCAN by VASP.", "cubic_cell_side_angstrom": 10.642, "positions_angstrom": {"Co": [[5.42, 8.63, 9.67], [1.22, 3.96, 6.89], [2.02, 3.14, 0.29], [10.51, 10.61, 8.23], [3.58, 10.02, 6.58], [2.14, 0.68, 7.86], [3.17, 1.38, 10.06], [8.6, 10.55, 2.14], [7.43, 7.92, 6.36], [3.24, 3.91, 5.69], [5.65, 4.77, 3.2], [3.7, 7.72, 7.47], [5.35, 8.0, 1.27], [4.33, 10.27, 0.49], [7.94, 1.91, 0.67], [5.2, 8.25, 5.59], [6.42, 1.55, 6.5], [6.55, 2.74, 2.37], [0.83, 2.02, 9.29], [0.97, 5.23, 4.88], [2.5, 1.07, 1.82], [4.83, 1.1, 8.39], [4.45, 3.45, 9.52], [9.13, 2.0, 9.34], [2.75, 8.59, 5.01], [7.05, 1.1, 3.91], [5.89, 7.03, 7.86], [4.28, 6.01, 1.7], [9.36, 0.25, 4.19], [1.7, 1.95, 5.85], [9.06, 2.3, 3.14], [10.52, 3.06, 4.85], [1.56, 8.93, 7.56], [0.66, 7.78, 0.72], [3.63, 5.29, 7.6], [2.94, 6.4, 5.54], [3.05, 8.08, 0.77], [5.23, 2.79, 4.56], [10.17, 4.06, 8.5], [8.17, 0.43, 7.87], [9.55, 4.48, 6.29], [0.77, 1.36, 3.62], [8.61, 1.8, 5.69], [6.71, 0.07, 9.77], [6.67, 2.43, 9.18], [6.37, 0.04, 1.67], [6.78, 6.68, 10.12], [2.97, 2.83, 7.94], [9.1, 8.77, 4.73], [8.98, 7.25, 0.02], [5.37, 3.54, 7.05], [3.52, 9.61, 8.93], [7.52, 10.16, 5.79], [10.45, 3.8, 0.13], [4.73, 7.02, 3.7], [9.6, 8.69, 7.04], [1.99, 5.57, 0.73], [6.28, 4.84, 8.72], [2.82, 0.31, 4.41], [7.19, 5.42, 6.55], [8.27, 4.53, 10.07], [10.31, 2.05, 7.14], [9.52, 5.23, 3.65], [0.61, 7.75, 5.03], [1.91, 4.62, 9.13], [10.49, 8.25, 9.09], [5.42, 1.77, 0.39], [0.14, 5.98, 9.82], [7.75, 8.69, 8.79], [7.37, 8.79, 0.72], [5.25, 0.02, 4.98], [2.87, 2.53, 3.84], [3.28, 4.93, 3.63], [5.13, 5.42, 5.48], [10.17, 5.73, 1.44], [2.18, 7.31, 9.34], [9.29, 6.57, 5.55], [6.14, 4.25, 0.5], [7.22, 6.55, 4.38], [4.71, 1.17, 2.87], [8.63, 3.98, 1.71], [7.98, 3.35, 7.55], [5.83, 9.66, 7.52], [3.97, 1.62, 6.19]], "Nb": [[4.3, 6.04, 9.95], [1.58, 10.0, 10.37], [0.6, 10.3, 5.69], [0.9, 6.45, 7.26], [9.3, 10.06, 10.43], [0.97, 3.81, 2.57], [3.95, 3.45, 1.63], [7.26, 6.17, 1.92], [1.91, 6.89, 2.94], [10.6, 1.45, 1.17], [3.93, 9.37, 2.86], [6.74, 8.9, 3.48], [0.96, 9.59, 2.68], [8.71, 6.32, 8.23], [7.54, 3.87, 4.62], [9.38, 7.96, 2.49]]}}, "density": {"method": "The volume that VASP's r²SCAN gave after the learned potential's quench.", "known_error": "Against 31 measured amorphous metals it was 3% high on average, and its root-mean-square error in a change was 9%.", "g_per_cm3": 8.87}}